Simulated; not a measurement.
{"formula": "Li2Al2Si3O10·2H2O", "space_group": "Fdd2", "property": "phonon spectrum", "method": {"name": "harmonic phonons by finite displacements in r²SCAN", "program": "The DFT code for the forces and phonopy 4.13 for the interpolation, with our own scripts for the force constants and sums", "known_error": "In our tests of r²SCAN on insulators without moments, the highest optical frequency at Γ, without any longitudinal shift, was typically 1.3% from the measured one (91 crystals) and the entropy at 298 K 1.2% (62), with nine in ten within about 6 and 4%, but one soft polar mode was 30% too low."}, "notes": ["The force constants are from frozen waves at 5 distinct wavevectors, on a superlattice that is at least 12 Å across.", "The LO–TO splitting is from Born charges and ε∞ found by perturbation theory with r²SCAN.", "The sums over the modes are given whether or not the crystal survives to each temperature, and leave out anharmonicity and thermal expansion.", "An instability between the calculated wavevectors could be missed, as could a weak one to a uniform strain.", "The Debye temperature is that of a Debye spectrum with the same mean frequency, and can lie far from the usual one, which rests on the sound waves.", "The dispersion's lines are in the reciprocal axes of the conventional cell, and run from Γ up to the wave that doubles the primitive cell. A point with * is interpolated, which is least sure for the lowest branches, and can make a real mode imaginary. At ζ = 0 the longitudinal modes have their shift for that direction. Only the lowest and the highest modes are listed, and … stands for the rest.", "Wavevectors q are in the reciprocal axes of the conventional cell. After ≡ comes the shortest equivalent one.", "The remaining notes are on the crystal's structure and ground state.", "The gap in r²SCAN is typically 20 to 30% too narrow, by our tests."], "structure": {"cell": {"a": 17.453, "b": 18.71, "c": 6.459}, "sites": [["Li", "16b", 0.0294, 0.2051, 0], ["Al", "16b", 0.0362, 0.4074, 0.266], ["H", "16b", 0.0311, 0.3473, 0.8466], ["H", "16b", 0.0908, 0.3043, 0.7181], ["Si", "8a", 0, 0, 0.3795], ["Si", "16b", 0.1035, 0.0334, 0.0099], ["O", "16b", 0.0083, 0.428, 0.0146], ["O", "16b", 0.0387, 0.3028, 0.7694], ["O", "16b", 0.0428, 0.0929, 0.9316], ["O", "16b", 0.0628, 0.3182, 0.2852], ["O", "16b", 0.0771, 0.0054, 0.2387], ["O", "16b", 0.1082, 0.4663, 0.3507]], "relaxed_in": "r²SCAN", "starting_structure": "a calculated one from the Open Quantum Materials Database"}, "values": {"has_imaginary_modes": false, "highest_frequency_cm-1": 3737, "optical_frequencies_at_gamma_cm-1": [67, 85, 85, 100, 100, 111, 116, 118, 128, 129, 132, 135, 138, 140, 150, 153, 154, 158, 158, 160, 168, 180, 180, 185, 190, 193, 195, 203, 209, 213, 215, 216, 242, 246, 252, 261, 267, 275, 277, 285, 293, 295, 297, 301, 303, 308, 320, 322, 323, 329, 334, 335, 345, 345, 347, 360, 362, 367, 392, 410, 413, 414, 416, 418, 422, 438, 445, 452, 456, 463, 466, 485, 492, 496, 496, 541, 545, 564, 586, 588, 590, 597, 602, 616, 618, 631, 637, 667, 679, 703, 713, 716, 719, 727, 739, 741, 765, 770, 784, 789, 793, 799, 803, 958, 965, 966, 979, 991, 992, 995, 996, 999, 1019, 1023, 1049, 1054, 1076, 1078, 1084, 1092, 1102, 1105, 1106, 1624, 1628, 1630, 1637, 3473, 3474, 3481, 3491, 3730, 3730, 3731, 3737], "frequencies_at_zone_boundary_cm-1": {"q = (1, 0, 0)": [49, 49, 67, 67, 89, 89, 104, 104, 117, 117, 118, 118, 130, 130, 132, 132, 142, 142, 145, 145, 158, 158, 163, 163, 176, 176, 182, 182, 197, 197, 204, 204, 215, 215, 225, 225, 254, 254, 266, 266, 281, 281, 292, 292, 294, 294, 301, 301, 312, 312, 323, 323, 335, 335, 339, 339, 354, 354, 372, 372, 389, 389, 397, 397, 424, 424, 427, 427, 440, 440, 447, 447, 463, 463, 488, 488, 507, 507, 545, 545, 570, 570, 588, 588, 604, 604, 629, 629, 648, 648, 674, 674, 698, 698, 722, 722, 737, 737, 758, 758, 772, 772, 793, 793, 799, 799, 959, 959, 974, 974, 992, 992, 996, 996, 1017, 1017, 1048, 1048, 1065, 1065, 1086, 1086, 1105, 1105, 1119, 1119, 1627, 1627, 1633, 1633, 3474, 3474, 3486, 3486, 3730, 3730, 3736, 3736], "q = (1/2, 1/2, 1/2)": [50, 65, 72, 80, 84, 95, 104, 104, 113, 119, 122, 126, 128, 131, 136, 137, 142, 145, 149, 154, 158, 161, 166, 171, 172, 176, 183, 187, 192, 195, 201, 209, 210, 218, 221, 225, 227, 233, 243, 252, 264, 273, 279, 282, 293, 295, 303, 308, 319, 322, 325, 328, 331, 332, 344, 358, 363, 366, 367, 372, 376, 388, 399, 410, 423, 429, 434, 434, 437, 450, 462, 462, 473, 478, 482, 485, 492, 497, 543, 546, 566, 572, 583, 587, 598, 604, 610, 618, 622, 632, 678, 694, 712, 716, 719, 728, 740, 747, 750, 757, 773, 780, 789, 791, 804, 806, 966, 975, 976, 981, 985, 987, 992, 996, 1018, 1022, 1038, 1043, 1074, 1075, 1078, 1086, 1097, 1100, 1116, 1126, 1626, 1630, 1630, 1635, 3476, 3477, 3485, 3486, 3730, 3731, 3732, 3735], "q = (0, 1, 0)": [51, 51, 77, 77, 85, 85, 101, 101, 103, 103, 124, 124, 136, 136, 137, 137, 142, 142, 149, 149, 154, 154, 166, 166, 175, 175, 194, 194, 197, 197, 204, 204, 221, 221, 230, 230, 243, 243, 255, 255, 288, 288, 288, 288, 299, 299, 303, 303, 314, 314, 319, 319, 328, 328, 348, 348, 352, 352, 366, 366, 389, 389, 413, 413, 414, 414, 420, 420, 442, 442, 457, 457, 465, 465, 489, 489, 499, 499, 539, 539, 578, 578, 592, 592, 603, 603, 621, 621, 634, 634, 677, 677, 703, 703, 724, 724, 729, 729, 765, 765, 773, 773, 795, 795, 797, 797, 963, 963, 972, 972, 992, 992, 997, 997, 1014, 1014, 1051, 1051, 1078, 1078, 1084, 1084, 1089, 1089, 1123, 1123, 1626, 1626, 1635, 1635, 3477, 3477, 3491, 3491, 3729, 3729, 3734, 3734], "q = (0, 0, 1) ≡ (1, 1, 0)": [54, 54, 65, 65, 91, 91, 100, 100, 109, 109, 122, 122, 131, 131, 141, 141, 143, 143, 148, 148, 157, 157, 163, 163, 165, 165, 183, 183, 200, 200, 210, 210, 218, 218, 231, 231, 248, 248, 268, 268, 284, 284, 293, 293, 297, 297, 301, 301, 314, 314, 318, 318, 328, 328, 340, 340, 362, 362, 366, 366, 385, 385, 409, 409, 409, 409, 430, 430, 435, 435, 443, 443, 466, 466, 491, 491, 508, 508, 545, 545, 579, 579, 585, 585, 617, 617, 618, 618, 641, 641, 665, 665, 716, 716, 723, 723, 733, 733, 753, 753, 772, 772, 795, 795, 799, 799, 962, 962, 973, 973, 992, 992, 994, 994, 1021, 1021, 1041, 1041, 1073, 1073, 1076, 1076, 1096, 1096, 1130, 1130, 1629, 1629, 1632, 1632, 3479, 3479, 3485, 3485, 3731, 3731, 3734, 3734]}, "dispersion_cm-1": {"(ζ, 0, 0)": {"ζ = 0": [0, 0, 0, 67, 85, 85, 100, 100, 113, 116, 118, 129, 129, 132, 135, 138, 140, 150, "…", 3491, 3730, 3731, 3735, 3737], "ζ = 1/2*": [26, 44, 45, 64, 85, 90, 98, 105, 115, 116, 119, 126, 129, 130, 133, "…", 3489, 3730, 3731, 3735, 3736], "ζ = 1": [49, 49, 67, 67, 89, 89, 104, 104, 117, 117, 118, 118, 130, 130, 132, 132, 142, 142, 145, 145, 158, 158, 163, 163, 176, 176, 182, 182, 197, 197, "…", 1633, 1633, 3474, 3474, 3486, 3486, 3730, 3730, 3736, 3736]}, "(0, ζ, 0)": {"ζ = 0": [0, 0, 0, 69, 85, 85, 100, 100, 111, 116, 120, 128, 132, 135, 135, 138, 140, 150, "…", 3491, 3730, 3730, 3733, 3737], "ζ = 1/2*": [26, 44, 52, 71, 80, 84, 101, 105, 109, 111, 118, 128, 128, 135, 138, "…", 3491, 3729, 3730, 3733, 3736], "ζ = 1": [51, 51, 77, 77, 85, 85, 101, 101, 103, 103, 124, 124, 136, 136, 137, 137, 142, 142, 149, 149, 154, 154, 166, 166, 175, 175, 194, 194, 197, 197, "…", 1635, 1635, 3477, 3477, 3491, 3491, 3729, 3729, 3734, 3734]}, "(0, 0, ζ)": {"ζ = 0": [0, 0, 0, 67, 85, 85, 100, 101, 111, 118, 124, 128, 129, 132, 135, 140, 146, "…", 3491, 3730, 3731, 3733, 3737], "ζ = 1/2*": [42, 52, 75, 84, 89, 90, 95, 114, 115, 118, 119, 123, 132, 132, 136, "…", 3485, 3487, 3730, 3731, 3731, 3735], "ζ = 1": [54, 54, 65, 65, 91, 91, 100, 100, 109, 109, 122, 122, 131, 131, 141, 141, 143, 143, 148, 148, 157, 157, 163, 163, 165, 165, 183, 183, 200, 200, "…", 1632, 1632, 3479, 3479, 3485, 3485, 3731, 3731, 3734, 3734]}}, "density_of_states": {"bin_width_cm-1": 200, "percent_of_modes": [22, 23, 16, 15, 7, 9, 0, 0, 3, 0, 0, 0, 0, 0, 0, 0, 0, 3, 3]}, "mean_frequency_cm-1": 695, "mean_frequency_by_element_cm-1": {"Li": 284, "Al": 492, "H": 1685, "Si": 603, "O": 489}, "debye_temperature_of_the_mean_frequency_K": 1332, "widest_gap_cm-1": 1836, "branch_groups": [{"branches": 78, "range_cm-1": [0, 518], "kinetic_energy_percent": {"O": 60, "Li": 15, "Si": 10}}, {"branches": 2, "range_cm-1": [538, 553], "kinetic_energy_percent": {"O": 90}}, {"branches": 10, "range_cm-1": [563, 651], "kinetic_energy_percent": {"O": 37, "H": 33, "Al": 16, "Si": 12}}, {"branches": 16, "range_cm-1": [660, 807], "kinetic_energy_percent": {"Si": 26, "O": 26, "H": 25, "Al": 23}}, {"branches": 8, "range_cm-1": [958, 999], "kinetic_energy_percent": {"O": 72, "Si": 24}}, {"branches": 2, "range_cm-1": [1007, 1024], "kinetic_energy_percent": {"O": 69, "Si": 28}}, {"branches": 10, "range_cm-1": [1031, 1135], "kinetic_energy_percent": {"O": 75, "Si": 22}}, {"branches": 4, "range_cm-1": [1624, 1637], "kinetic_energy_percent": {"H": 93}}, {"branches": 4, "range_cm-1": [3473, 3491], "kinetic_energy_percent": {"H": 95}}, {"branches": 4, "range_cm-1": [3729, 3737], "kinetic_energy_percent": {"H": 94}}], "zero_point_energy_meV_per_atom": 129.2, "vibrational_free_energy_meV_per_atom": {"50 K": 129, "100 K": 128, "200 K": 121, "298 K": 109, "600 K": 42, "1000 K": -95}, "vibrational_entropy_J_per_K_mol_atoms": {"50 K": 0.9, "100 K": 3.6, "200 K": 9.5, "298 K": 14.7, "600 K": 27.1, "1000 K": 38.0}, "isochoric_heat_capacity_J_per_K_mol_atoms": {"50 K": 2.1, "100 K": 5.9, "200 K": 11.4, "298 K": 14.9, "600 K": 20.1, "1000 K": 22.3}, "isochoric_specific_heat_at_298_K_J_per_g_K": 0.987, "mean_on_site_force_constant_N_per_m": {"Li": 38, "Al": 488, "H": 279, "Si": 785, "O": 396}, "rms_displacement_along_one_axis_at_298_K_Å": {"Li": 0.156, "Al": 0.084, "H": 0.215, "Si": 0.083, "O": 0.12}, "rms_displacement_along_one_axis_at_0_K_Å": {"Li": 0.101, "Al": 0.046, "H": 0.156, "Si": 0.043, "O": 0.065}, "rms_displacement_by_axis_at_298_K_Å": {"Li": {"a": 0.137, "b": 0.173, "c": 0.156}, "Al": {"a": 0.089, "b": 0.075, "c": 0.086}, "H": {"a": 0.201, "b": 0.217, "c": 0.227}, "Si": {"a": 0.084, "b": 0.085, "c": 0.081}, "O": {"a": 0.118, "b": 0.118, "c": 0.123}}}, "ground_state": {"method": "r²SCAN", "program": "dft", "energy_above_hull_meV_per_atom": 16, "magnetic_order": "none"}, "notes_on_the_results": {"notes": ["The optical frequencies at Γ are without the shift of the longitudinal modes, which takes none above the highest.", "The zone's boundary is listed only where a wave doubles the cell. The softest mode there has 63% of its kinetic energy on O, 20% on Si and 13% on Al, and moves the atoms mostly along c. H moves furthest."]}, "run_times": {"this_property": ["r²SCAN single point (46 atoms, 24 k-points): 41 s on 4 vCPUs (Intel Xeon).", "r²SCAN single point, 313 runs: from 6 s (46 atoms, 24 k-points) to 54 s (92 atoms, 12 k-points) on 16 vCPUs, summing to 1.8 h.", "r²SCAN DFPT permittivity and Born charges with their ground state (46 atoms, 24 k-points, further k-points of its own for the field's response): 24 s on 16 vCPUs (Intel Xeon).", "phonopy, phonon spectrum and thermal properties from given force constants (46 atoms): 65 s on 4 vCPUs (Intel Xeon).", "phonopy, phonon density of states from given force constants (46 atoms): 9 s on 4 vCPUs (AMD EPYC).", "phonopy, phonon dispersion from given force constants (46 atoms): 3 s on 4 vCPUs (Intel Xeon).", "Together these used 29 vCPU-hours."]}}